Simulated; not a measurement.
{"formula": "Ti3Fe2Ga", "space_group": "P4/mmm", "property": "altermagnetism and spin splitting", "method": {"name": "r²SCAN", "program": "dft", "known_error": "Its classing of a given order agreed with a second analysis for all 137 antiferromagnets in our tests, so it is as sure as the calculated order and structure."}, "notes": ["The remaining notes are on the crystal's structure and ground state.", "r²SCAN puts the magnetic metals Cr, Fe and Co too low in energy beside many of their compounds, so one that has been made can seem unstable, most of all where that element is among its competing phases.", "r²SCAN can give a metal moments that are too large, or that the real one lacks, and can choose the wrong order."], "caution": "The crystal's structure or ground state is in some doubt; see the notes after the results.", "structure": {"cell": {"a": 3.062, "c": 9.076}, "sites": [["Ti", "1a", 0, 0, 0], ["Ti", "2g", 0, 0, 0.3174], ["Fe", "2h", 0.5, 0.5, 0.1686], ["Ga", "1d", 0.5, 0.5, 0.5]], "relaxed_in": "r²SCAN", "starting_structure": "a calculated one from the Alexandria database"}, "values": {"is_altermagnet": false, "largest_spin_moment_within_a_sphere_μB": 1.8}, "ground_state": {"method": "r²SCAN", "program": "dft", "energy_above_hull_meV_per_atom": 24, "magnetic_order": "antiferromagnetic", "kind_of_order_is_decided_in_this_method": false}, "notes_on_the_results": {"notes": ["In the calculated order, spins are parallel out to 5.30 Å, and opposed in all of the Fe–Fe pairs at 6.02 Å and in none at 6.12 Å. The real crystal's pattern can be another.", "It isn't an altermagnet, since a translation takes one spin's atoms to the other's, which makes the two spins' bands the same at every k-point. None of the orders that were searched is one.", "The remaining notes are on the crystal's structure and ground state.", "The magnetic order is undecided, since the lowest states are too close to rank with confidence."]}}